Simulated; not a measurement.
{"formula": "ZrS3", "space_group": "P2_1/m", "property": "point defect", "of": {"defect": "Cl on S's site", "site": ["S", "2e", 0.7375, 0.25, 0.4456]}, "method": {"name": "HSE06 supercell at one k-point, with the atoms held where r²SCAN+rVV10 left them after a search in PBEsol, and corrected for its size", "program": "VASP 6.6.1, with our DFT code for the band gap and the permittivities, and pydefect 0.10.1 for the correction", "known_error": "Twenty donors' levels were 0.13 eV from measured ones on average, but the eight deeper than 0.1 eV were 0.3 off and the worst 1.2."}, "notes": ["A DX centre isn't ruled out, since the search has missed that deep state of charge −1 in other such donors. Only the nearest neighbours are listed, so longer bonds may be left out.", "A shallow level's depth isn't the hybrid's own, since the model takes its mass and permittivity from the study in r²SCAN.", "The remaining notes are on the crystal's structure and ground state.", "The gap in r²SCAN+rVV10 is typically 20 to 30% too narrow, by our tests."], "caution": "Some of these results are doubtful; see the notes after them.", "values": {"host_band_gap_eV": 1.98, "stable_charges": [1, 0], "transition_levels": [{"charges": "+1/0", "above_valence_band_eV": 1.86, "below_conduction_band_eV": 0.12, "kind": "shallow donor"}]}, "structure": {"cell": {"a": 5.147, "b": 3.637, "c": 9.014, "beta": 97.38}, "sites": [["Zr", "2e", 0.2153, 0.25, 0.3453], ["S", "2e", 0.0274, 0.25, 0.8285], ["S", "2e", 0.626, 0.25, 0.8317], ["S", "2e", 0.7375, 0.25, 0.4456]], "relaxed_in": "r²SCAN+rVV10", "starting_structure": "a calculated one from the Materials Project"}, "ground_state": {"method": "r²SCAN+rVV10", "program": "our DFT code", "energy_above_hull_meV_per_atom": 0, "magnetic_order": "none"}, "notes_on_the_results": {"notes": ["Charges from +1 to −1 were calculated, in a supercell of 48 atoms whose images lie 9.8 Å apart. There, at one mean-value k-point, away from Γ, VASP relaxed ten defect structures with PBEsol, and then, with r²SCAN+rVV10, the best at each charge that the defect held. A relaxation stops, often at its first step in the second functional, once it is predicted to gain under 4 meV more in the first or 8 meV in the second, and that gain is counted. One that runs out of steps may have up to 50 meV left. The size correction (after Kumagai and Oba) uses a static permittivity of 6.0 to 15.4 by axis. Of three sites it is on the one that is lowest at a charge of +1, by 1.01 and 1.04 eV in PBEsol. Its other charges were started only there, and on another site its levels may differ.", "VASP then ran HSE06 on two of the defect's structures and on the perfect cell, with the atoms held. Those are the states that were stable in r²SCAN or might become so, and the hybrid hasn't tested any other charge. The valence-band top is the perfect cell's highest level, moved by r²SCAN's step from its k-point to the true top, and the gap of 2.0 eV is HSE06's by our DFT code.", "As the Fermi level rises through the gap, the defect's charge goes from +1 to 0. (+1/0) is shallow: no deeper state of its electron was found, and a hydrogen-like model with a calculated band mass of 0.8 free-electron masses binds it by roughly 0.12 eV. No negative state was found to be stable in the gap.", "Counting from the valence-band top, the study from r²SCAN+rVV10's energies, in the same gap, has (+1/0) shallow, about 0.12 eV from the conduction-band bottom by a hydrogen-like model.", "At a charge of +1, it has 4 Zr at 2.70 to 2.80 Å and 4 S at 3.29 Å, where S had 4 Zr at 2.61 to 2.73 Å and 4 S at 3.30 Å.", "In HSE06 some of the charge is in a band at a charge of 0, so that state is left out.", "These further numbers aren't settled. A state at a charge of 0 isn't counted, since some of the charge is in a band. If it is counted, then by HSE06's own states, at +1 and 0, (+1/0) lies 0.01 eV below the conduction-band bottom. The energy of so spread an electron depends on the cell. At its one k-point, the perfect crystal's lowest empty level lies 0.34 eV above the conduction-band bottom, and the electron gains up to 0.13 eV by exchange with itself."]}, "run_times": {"this_property": ["Our DFT code, r²SCAN single point, 2 runs (8 atoms): 8 s (60 k-points) and 21 s (210 k-points) on 4 vCPUs (Intel Xeon).", "Our DFT code, r²SCAN single point with band energies, 4 runs (8 atoms): from 9 s (60 k-points, bands at 125 k-points) to 20 s (120 k-points, bands at 4 k-points) on 4 vCPUs (Intel Xeon), summing to 58 s.", "Our DFT code, HSE06 single point with band energies (8 atoms, 96 k-points, bands at 3 k-points): 46 s on 16 vCPUs (AMD EPYC).", "Our DFT code, r²SCAN DFPT Γ-point phonons, permittivity and Born charges with their ground state (8 atoms, 96 k-points, 96-point k-mesh for the density and further k-points of its own for the field's response): 16 s on 16 vCPUs (AMD EPYC).", "pydefect, finite-size charge corrections, 10 runs: 2 s each on 4 vCPUs, summing to 20 s.", "Its runs, timed or not, include those on the perfect crystal, and the semilocal search for the defect's structures."]}}